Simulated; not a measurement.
{"material": "amorphous SiO₂/largely crystalline HfO₂ with an oxide layer of 75% Nb and 25% B", "family": "dipole layers between amorphous silica and largely crystalline hafnia", "design": {"dopant": "Nb", "codopant": "B", "share": 25}, "added_cations_1e14_per_cm2": {"B": 1.81, "Nb": 5.44}, "method": "Learned potentials made this structure. NEP89 quenched the two films, and PET-MAD relaxed them, and then, with every mass set to 25 u, melted the middle of the stack at 5000 K, held it at 3200 K for 4.5 ps, cooled it to 1400 K in 9 ps and then to 100 K, and relaxed it. r²SCAN at 500 eV (PAW, Γ point, dipole correction) then relaxed it for up to 12 steps, towards 0.12 eV/Å. Atoms tagged 0 stayed where the potentials put them, and those tagged 2 moved as one body. The undoped stacks' and crystalline oxides' values were calculated beforehand in the DFT code, with the same PAW files. A threshold shift is the vacuum step of a blank, which is the same stack with a layer of HfO₂, less this stack's.", "check_against_measurements": "This method missed its check: for six elements, differences between mean shifts were 0.32 V off, where 0.25 was allowed and predicting no change gives 0.44. That supports a large change's direction, and not its size. The other quantities are unchecked. No measured shift was compared for B. No measured shift was compared for Nb.", "limits": "There is no silicon channel, gate metal or fixed charge, and the layer was put at the interface by hand. The potentials have no explicit long-range electrostatics. PET-MAD's energies favour large dipoles more than r²SCAN's do, so it probably exaggerates differences between layers. The slab's free faces can set its gap. The melt's height is fixed by an assumed volume for each oxide, which the added thickness mostly repeats.", "note": "This is one small glass. Its step scatters from glass to glass by 0.6 to 1.2 V, depending on the layer, so only the mean of many is a prediction. A state's shares are as the DFT code divides it among the atoms, and another division would give other shares.", "zero_of_the_shifts": "The blank only adds HfO₂ to HfO₂, which should shift nothing, yet its vacuum step lies 0.26 ± 0.05 V from that of the stack with no layer, for an unknown cause. So the zero of these shifts is unsure by about that much, and those from the blank were mostly more negative than the measured ones. This layer's mean shift is negative from the blank and positive from the stack with no layer, so the calculation doesn't show which way it moves a threshold.", "threshold_shift_of_all_cells_V": {"mean": -0.247, "standard_error": 0.063, "cells": 122, "mean_from_the_stack_with_no_layer": 0.011}, "r2SCAN": {"vacuum_step_hafnia_less_silica_eV": 0.267, "slab_gap_eV": 2.88, "highest_filled_state_shares": {"O": 0.95, "Si": 0.0, "Hf": 0.05, "Nb": 0.0, "B": 0.0}, "lowest_empty_state_shares": {"O": 0.33, "Si": 0.0, "Hf": 0.04, "Nb": 0.62, "B": 0.0}, "threshold_shift_V": -1.889, "largest_force_left_eV_per_angstrom": 0.087, "dopants": {"B": {"effective_coordination_number": 2.94, "oxygen_bond_angstrom": 1.372, "share_of_its_oxygens_on_Si": 0.0, "share_of_its_oxygens_on_Hf": 0.67}, "Nb": {"effective_coordination_number": 4.74, "oxygen_bond_angstrom": 1.919, "share_of_its_oxygens_on_Si": 0.13, "share_of_its_oxygens_on_Hf": 0.65}}, "Si_O_Si_bridges": 44, "oxygens_on_one_Si": 7, "O_O_bonds": 0}, "structure_from_the_learned_potentials": {"cell_angstrom": [10.5, 10.5, 29.0], "elements": "O Si O Si O O O Si Si Si Si O O O O O O O Si O O O O O O O O Si Si O O O Si Si Si Si O O O O O Si O Si Si O O Si O O O Si Si Si O O Si O O O O O O O O O O Si Si O O Si O O O O Hf O Hf O Hf O O O O O O O Hf O O O O Hf O Hf Hf Hf Hf Hf O O O O O O O O Hf Hf O O O O O O O O Hf Hf O O Hf O Hf O O Hf O Hf O Hf O O Hf O Hf O Hf Hf O Hf O O O Nb O O Nb O O O O Nb O O O O O O Nb Nb O O O Nb B B O O", "tags": "11100011011101111000110011011101001011001111000111100000000100000100000112211211111112122112122122112222121111211122211212222222211211212212112211111111111111111111111111", "positions_angstrom": [[8.3, 5.058, 12.305], [4.032, 2.529, 11.56], [4.391, 7.224, 11.661], [8.991, 2.382, 6.16], [5.299, 9.043, 7.059], [9.316, 6.219, 5.074], [3.278, 1.905, 10.279], [8.911, 0.981, 11.522], [4.609, 7.704, 7.642], [1.791, 4.416, 11.427], [5.715, 4.123, 9.786], [1.888, 10.174, 9.882], [9.418, 9.768, 7.421], [10.376, 0.351, 11.276], [7.062, 5.181, 9.722], [1.994, 5.856, 12.034], [4.547, 5.043, 9.158], [3.86, 3.095, 7.947], [1.38, 1.75, 6.519], [6.755, 5.609, 5.066], [0.273, 0.86, 18.259], [4.98, 7.797, 9.226], [10.026, 8.776, 5.073], [5.055, 3.831, 5.808], [4.815, 4.807, 18.001], [6.305, 2.781, 9.152], [8.08, 2.36, 7.514], [5.48, 7.944, 10.777], [7.924, 5.963, 11.08], [1.27, 8.565, 11.822], [10.437, 7.407, 7.272], [8.718, 2.526, 11.884], [5.292, 5.45, 5.74], [2.692, 6.386, 6.091], [2.667, 0.874, 9.203], [8.342, 5.941, 8.7], [5.621, 9.518, 11.223], [9.246, 5.888, 10.048], [0.071, 2.704, 6.432], [8.96, 0.892, 5.456], [2.116, 4.352, 9.772], [9.376, 3.803, 12.605], [6.98, 7.252, 11.139], [0.685, 9.543, 10.734], [9.948, 10.167, 5.923], [8.339, 5.241, 7.259], [8.464, 3.611, 5.241], [7.381, 1.615, 8.788], [8.204, 1.005, 10.038], [4.798, 1.347, 12.335], [2.828, 3.39, 12.263], [4.161, 2.634, 6.425], [5.199, 0.071, 7.574], [8.218, 5.172, 5.64], [0.951, 0.298, 5.921], [2.693, 2.35, 5.754], [10.4, 7.28, 5.641], [2.547, 5.174, 7.184], [3.906, 0.121, 8.552], [10.242, 8.71, 9.688], [8.208, 7.57, 8.541], [5.4, 6.366, 7.107], [3.919, 6.022, 5.057], [6.625, 0.3, 8.282], [1.715, 1.569, 8.082], [0.277, 3.971, 11.785], [4.995, 1.237, 6.448], [9.597, 8.398, 8.271], [3.162, 4.442, 8.512], [3.12, 7.67, 6.985], [1.366, 6.71, 5.239], [5.047, 10.249, 12.572], [1.232, 10.49, 15.949], [1.821, 9.761, 23.939], [1.822, 6.264, 23.943], [7.049, 2.406, 17.029], [9.633, 4.752, 19.171], [1.82, 2.761, 23.939], [2.746, 7.517, 12.737], [9.525, 8.684, 15.438], [1.357, 2.604, 18.336], [2.493, 1.312, 14.013], [10.448, 2.795, 20.104], [5.507, 5.989, 20.259], [6.779, 9.422, 16.236], [4.226, 4.514, 21.93], [0.482, 8.284, 18.202], [9.476, 4.519, 21.928], [2.972, 8.012, 23.515], [7.675, 1.3, 19.251], [0.232, 6.361, 20.148], [9.48, 8.011, 21.93], [8.279, 6.534, 19.278], [2.969, 1.012, 23.512], [6.747, 1.014, 22.126], [6.423, 6.014, 18.54], [0.386, 9.762, 22.41], [5.637, 6.263, 22.414], [4.107, 8.29, 19.868], [9.592, 8.021, 19.721], [9.473, 1.018, 21.927], [1.501, 4.514, 22.125], [9.512, 9.766, 23.878], [9.51, 2.766, 23.879], [1.208, 4.042, 15.069], [9.514, 6.263, 23.885], [5.873, 8.061, 18.688], [8.631, 0.454, 16.004], [10.25, 9.776, 17.019], [3.885, 4.382, 19.772], [6.751, 4.515, 22.124], [3.03, 6.504, 19.826], [7.648, 4.143, 18.669], [8.019, 7.989, 13.936], [4.222, 1.013, 21.929], [7.073, 6.263, 23.942], [4.263, 9.764, 23.887], [3.941, 6.593, 14.32], [9.793, 4.652, 15.829], [8.218, 1.014, 23.511], [10.437, 9.75, 20.407], [4.263, 6.261, 23.883], [8.222, 8.012, 23.514], [1.506, 8.013, 22.124], [2.969, 4.511, 23.513], [7.07, 2.765, 23.941], [6.753, 8.012, 22.125], [5.633, 2.764, 22.413], [7.072, 9.762, 23.94], [9.519, 0.937, 19.841], [10.348, 5.823, 17.595], [5.634, 9.762, 22.414], [5.265, 2.823, 20.293], [7.807, 4.59, 16.398], [0.384, 2.764, 22.41], [5.674, 6.833, 16.508], [8.22, 4.514, 23.513], [1.498, 1.013, 22.123], [4.413, 0.943, 19.829], [0.386, 6.264, 22.414], [2.939, 2.389, 19.556], [1.712, 6.558, 18.287], [4.228, 8.019, 21.932], [4.26, 2.763, 23.882], [5.508, 9.806, 20.429], [7.246, 0.594, 17.567], [2.593, 5.916, 16.58], [3.46, 8.097, 17.781], [4.216, 5.654, 15.821], [5.186, 3.662, 11.234], [8.437, 0.153, 12.864], [1.896, 8.316, 14.45], [3.065, 9.94, 19.742], [5.123, 8.68, 17.008], [8.68, 9.661, 18.437], [4.09, 9.773, 15.777], [5.41, 0.197, 17.967], [2.56, 2.31, 16.73], [3.654, 9.542, 13.0], [9.6, 6.357, 14.824], [2.561, 9.979, 14.773], [7.855, 9.824, 14.499], [9.387, 3.596, 14.164], [10.082, 3.421, 17.564], [1.866, 4.532, 18.834], [2.6, 2.907, 15.007], [9.1, 7.571, 14.727], [7.512, 3.665, 17.348], [6.1, 10.122, 13.801], [4.242, 3.896, 15.061]]}, "structure_after_r2SCAN": {"cell_angstrom": [10.5, 10.5, 29.0], "elements": "O Si O Si O O O Si Si Si Si O O O O O O O Si O O O O O O O O Si Si O O O Si Si Si Si O O O O O Si O Si Si O O Si O O O Si Si Si O O Si O O O O O O O O O O Si Si O O Si O O O O Hf O Hf O Hf O O O O O O O Hf O O O O Hf O Hf Hf Hf Hf Hf O O O O O O O O Hf Hf O O O O O O O O Hf Hf O O Hf O Hf O O Hf O Hf O Hf O O Hf O Hf O Hf Hf O Hf O O O Nb O O Nb O O O O Nb O O O O O O Nb Nb O O O Nb B B O O", "tags": "11100011011101111000110011011101001011001111000111100000000100000100000112211211111112122112122122112222121111211122211212222222211211212212112211111111111111111111111111", "positions_angstrom": [[8.261, 5.12, 12.303], [3.995, 2.594, 11.548], [4.37, 7.293, 11.672], [8.991, 2.382, 6.16], [5.299, 9.043, 7.059], [9.316, 6.219, 5.074], [3.266, 1.949, 10.258], [8.88, 1.048, 11.521], [4.609, 7.704, 7.642], [1.761, 4.502, 11.393], [5.713, 4.141, 9.778], [1.877, 10.204, 9.908], [9.418, 9.768, 7.421], [10.334, 0.4, 11.263], [7.05, 5.211, 9.712], [1.974, 5.956, 11.945], [4.545, 5.052, 9.139], [3.86, 3.095, 7.947], [1.38, 1.75, 6.519], [6.755, 5.609, 5.066], [0.066, 1.131, 18.189], [4.965, 7.8, 9.222], [10.026, 8.776, 5.073], [5.055, 3.831, 5.808], [4.605, 5.073, 17.919], [6.3, 2.807, 9.127], [8.08, 2.36, 7.514], [5.453, 7.994, 10.776], [7.908, 6.019, 11.074], [1.183, 8.609, 11.837], [10.437, 7.407, 7.272], [8.71, 2.61, 11.818], [5.292, 5.45, 5.74], [2.692, 6.386, 6.091], [2.669, 0.882, 9.213], [8.342, 5.941, 8.7], [5.564, 9.582, 11.174], [9.235, 5.906, 10.048], [0.071, 2.704, 6.432], [8.96, 0.892, 5.456], [2.09, 4.387, 9.74], [9.354, 3.869, 12.581], [6.96, 7.304, 11.112], [0.646, 9.591, 10.74], [9.948, 10.167, 5.923], [8.339, 5.241, 7.259], [8.464, 3.611, 5.241], [7.366, 1.626, 8.787], [8.173, 1.032, 10.038], [4.752, 1.415, 12.32], [2.805, 3.489, 12.216], [4.161, 2.634, 6.425], [5.199, 0.071, 7.574], [8.218, 5.172, 5.64], [0.951, 0.298, 5.921], [2.693, 2.35, 5.754], [10.4, 7.28, 5.641], [2.547, 5.174, 7.184], [3.906, 0.121, 8.552], [10.237, 8.737, 9.676], [8.208, 7.57, 8.541], [5.4, 6.366, 7.107], [3.919, 6.022, 5.057], [6.625, 0.3, 8.282], [1.715, 1.569, 8.082], [0.252, 4.058, 11.76], [4.995, 1.237, 6.448], [9.597, 8.398, 8.271], [3.162, 4.442, 8.512], [3.12, 7.67, 6.985], [1.366, 6.71, 5.239], [4.958, 10.308, 12.518], [1.101, 10.623, 15.879], [1.579, 10.062, 23.868], [1.58, 6.564, 23.872], [6.854, 2.639, 16.913], [9.416, 5.034, 19.089], [1.577, 3.062, 23.868], [2.702, 7.598, 12.743], [9.386, 8.87, 15.402], [1.174, 2.863, 18.302], [2.349, 1.471, 13.94], [10.223, 3.088, 20.031], [5.275, 6.255, 20.191], [6.633, 9.624, 16.185], [3.984, 4.815, 21.858], [0.262, 8.544, 18.147], [9.233, 4.82, 21.857], [2.729, 8.313, 23.443], [7.468, 1.581, 19.161], [0.005, 6.639, 20.065], [9.237, 8.312, 21.859], [8.06, 6.807, 19.215], [2.726, 1.313, 23.44], [6.504, 1.315, 22.055], [6.21, 6.299, 18.501], [0.143, 10.062, 22.338], [5.394, 6.564, 22.342], [3.876, 8.606, 19.793], [9.362, 8.307, 19.663], [9.23, 1.319, 21.856], [1.259, 4.815, 22.054], [9.27, 10.066, 23.806], [9.268, 3.067, 23.808], [1.148, 4.248, 14.976], [9.272, 6.564, 23.814], [5.657, 8.339, 18.644], [8.481, 0.658, 15.944], [10.077, 10.048, 16.973], [3.657, 4.672, 19.723], [6.508, 4.816, 22.052], [2.806, 6.809, 19.748], [7.454, 4.452, 18.464], [7.907, 8.108, 13.909], [3.98, 1.314, 21.858], [6.831, 6.564, 23.871], [4.021, 10.065, 23.816], [3.828, 6.725, 14.316], [9.713, 4.835, 15.748], [7.975, 1.315, 23.44], [10.212, 10.039, 20.329], [4.021, 6.562, 23.811], [7.98, 8.313, 23.442], [1.264, 8.314, 22.052], [2.726, 4.812, 23.442], [6.827, 3.066, 23.869], [6.511, 8.313, 22.054], [5.39, 3.065, 22.342], [6.83, 10.063, 23.869], [9.305, 1.231, 19.778], [10.144, 6.074, 17.517], [5.392, 10.063, 22.343], [5.061, 3.13, 20.208], [7.714, 4.74, 16.162], [0.141, 3.065, 22.339], [5.501, 7.063, 16.48], [7.978, 4.815, 23.442], [1.255, 1.314, 22.051], [4.231, 1.246, 19.756], [0.143, 6.565, 22.342], [2.724, 2.677, 19.544], [1.496, 6.825, 18.217], [3.986, 8.32, 21.861], [4.017, 3.064, 23.81], [5.284, 10.102, 20.35], [7.061, 0.841, 17.488], [2.413, 6.147, 16.534], [3.262, 8.396, 17.689], [4.055, 5.809, 15.859], [5.183, 3.696, 11.221], [8.359, 0.261, 12.852], [1.791, 8.44, 14.405], [2.864, 10.261, 19.617], [4.937, 8.917, 16.945], [8.459, 9.926, 18.377], [3.961, 10.002, 15.665], [5.231, 0.449, 17.868], [2.353, 2.458, 16.707], [3.535, 9.644, 12.903], [9.58, 6.549, 14.735], [2.411, 10.128, 14.685], [7.728, 9.94, 14.49], [9.357, 3.663, 14.134], [9.928, 3.676, 17.491], [1.686, 4.802, 18.758], [2.481, 3.047, 14.983], [9.013, 7.736, 14.68], [7.35, 3.907, 17.163], [5.988, 10.166, 13.747], [4.1, 4.046, 15.085]]}, "run_times": ["melt and quench of 2 cells with the learned potential PET-MAD, 64 runs (170 atoms): 2,084 to 5,626 s each on 4 vCPUs (AMD EPYC, Intel Xeon).", "r²SCAN relaxation, 126 runs (170 atoms): 123 to 1,141 s each on 16 vCPUs (AMD EPYC, Intel Xeon).", "HSE06 single point, 4 runs (170 atoms): 560 to 1,243 s each on 16 vCPUs (Intel Xeon)."]}